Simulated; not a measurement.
{"case": "Te in place of As at the interface of Al₀.₅Ga₀.₅As on GaAs(001)", "method": "The results below are calculated by density functional theory, and not measured. Each follows the name of its functional. The learned potential PET-MAD relaxed 72 starting structures. From its lowest and displacements of the best, r²SCAN in our DFT code (PAW, 500 eV, Gaussian smearing of 0.1 eV) relaxed 18 to 0.02 eV/Å on a shifted 3×3 k-mesh, and gave the listed sites' values on 7×7. The cell keeps the clean superlattice's size. HSE06, also in our DFT code, ran on the whole cell at r²SCAN's structures. Its value is its difference from r²SCAN on 2×2, added to r²SCAN's. Taking that on 2×2 with another shift instead moves the energies and shifts that are given by up to 0.06 eV. Band edges are the bulk crystal's in the same functional, placed in the cell by the potential at its atoms. For the lower density, only each region's lowest site, and any undistorted rival of a distorted one, were relaxed again by r²SCAN in a wider cell, with spin where they had it and values on 4×4. The meshes leave a change of under about 0.03 eV between the densities unresolved. A site has spin only where a moment is given. Nothing has spin–orbit coupling.", "check_against_measurements": "Eight partition energies, of B, P and As between Si or Ge and SiGe and of Be and Zn at junctions on GaAs and InP, were compared with values worked out from measured concentrations, after scaling to the measured alloy where that differed. r²SCAN had the preferred side right in all eight and missed them by 0.05 eV (root mean square), and HSE06 by 0.07 eV, against 0.12 eV for guessing no preference. Arsenic was tested only against Ge, and the values on Si are means over two ordered alloys, of which that with 25% Ge gave P no preference. No measurement tested the segregation energies to the interface itself, the shifts, the offsets, any interstitial, any other dopant or host, or any other sort of junction.", "numerical_checks": "In 13 cases at such junctions, r²SCAN single points in VASP came within 0.02 eV of our DFT code's for one segregation energy each and any shift, and a finer k-mesh moved those by up to 0.02 eV. A longer search found no lower site for that energy. In eight more, with Li, Na, Cu, Br, Tl, Pb, Sc and Cd, r²SCAN in VASP came within 0.03 eV.", "limits": "This is one ordered interface at 0 K, with one dopant atom in each cell. It has no steps, dislocations, vacancies, clusters or second phases, which can dominate a real sample, and nothing tests whether so much of the dopant would dissolve.", "interface": "Calculated figures here are r²SCAN's, unless another method is named. The cell is a coherent (001) superlattice of 28 Å of GaAs and 28 Å of Al₀.₅Ga₀.₅As, in the zinc-blende structure, at r²SCAN's lattice constant of GaAs (a = 5.667 Å). The Al₀.₅Ga₀.₅As is compressed by 0.1% in the plane. The Al₀.₅Ga₀.₅As is an ordered stand-in for the random alloy, in which every As has two Al and two Ga neighbours. Its cations have the CuAu order, along an axis in the interface's plane. The two crystals share a plane of As at each interface, which is counted with the crystal below it. The atoms and the period were relaxed in r²SCAN from the ideal lattice's sites. No intermixed or stepped interface was tried, and there are no dislocations.", "definitions": "The segregation energy is that of the cell with Te on the lowest site found at the interface, less that with it on the lowest found in one side's interior, both in place of As. It is negative where the dopant prefers the interface, which reaches from about 3.5 Å under the boundary to 3.6 Å over it. The boundary is the height at which GaAs, below, meets Al₀.₅Ga₀.₅As. The energies in sites count from that lowest site at the interface. Every cell is neutral and has one dopant, so in an interior too the dopants form a sheet. Its carriers can pass to the other side, 1 to 2 nm away, so that reference isn't a bulk crystal's at a set Fermi level. The shift is the rise that the dopant gives to the bands of Al₀.₅Ga₀.₅As against those of GaAs, from the electrostatic potential at each side's deep atoms, followed along its slope to the boundary. Only one of the cell's two interfaces is doped. An offset is the edge of Al₀.₅Ga₀.₅As less that of GaAs. It wasn't tried in place of Ga or Al or as an interstitial, where it may lie lower.", "dopant_density_in_1e14_per_cm2": 1.56, "segregation_energy_eV": {"from the interior of GaAs": {"r2SCAN": 0.01, "HSE06": 0.01}, "from the interior of Al₀.₅Ga₀.₅As": {"r2SCAN": 0.0, "HSE06": 0.01}}, "band_offset_shift_eV": {"r2SCAN": null, "HSE06": null}, "lowest_site_at_the_interface": {"relaxed_in": "r2SCAN", "place": "the third atomic layer of GaAs", "sort": "in place of As", "height_over_the_boundary_A": -2.8, "neighbours": "4 Ga at 2.69 Å", "replaces_atom": 69}, "partition_energy_eV": {"inside Al₀.₅Ga₀.₅As less inside GaAs": {"r2SCAN": 0.01, "HSE06": 0.0}}, "band_offsets_eV": {"r2SCAN": {"clean": {"valence": -0.25, "conduction": 0.26}}, "HSE06": {"clean": {"valence": -0.25, "conduction": 0.24}}}, "at_a_lower_density_in_r2SCAN": {"dopant_density_in_1e14_per_cm2": 0.78, "segregation_energy_eV": {"from the interior of GaAs": 0.01, "from the interior of Al₀.₅Ga₀.₅As": -0.04}, "band_offset_shift_eV": null, "neighbours_at_the_interface": "4 Ga at 2.68 Å"}, "sites": [{"relaxed_in": "r2SCAN", "place": "the interior of GaAs", "sort": "in place of As", "height_over_the_boundary_A": -14.2, "neighbours": "4 Ga at 2.69 Å", "replaces_atom": 37, "counts_as_the_interface": false, "energy_eV": {"r2SCAN": -0.01, "HSE06": -0.01}}, {"relaxed_in": "r2SCAN", "place": "the seventh atomic layer of GaAs", "sort": "in place of As", "height_over_the_boundary_A": -8.5, "neighbours": "4 Ga at 2.69 Å", "replaces_atom": 53, "counts_as_the_interface": false, "energy_eV": {"r2SCAN": -0.01}}, {"relaxed_in": "r2SCAN", "place": "the third atomic layer of GaAs", "sort": "in place of As", "height_over_the_boundary_A": -2.8, "neighbours": "4 Ga at 2.69 Å", "replaces_atom": 69, "counts_as_the_interface": true, "energy_eV": {"r2SCAN": 0.0, "HSE06": 0.0}, "band_offset_shift_eV": {"r2SCAN": null, "HSE06": null}}, {"relaxed_in": "r2SCAN", "place": "the first atomic layer of GaAs", "sort": "in place of As", "height_over_the_boundary_A": 0.0, "neighbours": "1 Al at 2.67 Å and 3 Ga at 2.69 to 2.71 Å", "replaces_atom": 77, "counts_as_the_interface": true, "energy_eV": {"r2SCAN": 0.01, "HSE06": 0.01}, "band_offset_shift_eV": {"r2SCAN": null, "HSE06": null}}, {"relaxed_in": "r2SCAN", "place": "the second atomic layer of Al₀.₅Ga₀.₅As", "sort": "in place of As", "height_over_the_boundary_A": 2.8, "neighbours": "2 Al at 2.67 to 2.68 Å and 2 Ga at 2.71 to 2.72 Å", "replaces_atom": 85, "counts_as_the_interface": true, "energy_eV": {"r2SCAN": 0.03}, "band_offset_shift_eV": {"r2SCAN": null}}, {"relaxed_in": "r2SCAN", "place": "the interior of Al₀.₅Ga₀.₅As", "sort": "in place of As", "height_over_the_boundary_A": 14.2, "neighbours": "2 Al at 2.67 Å and 2 Ga at 2.71 Å", "replaces_atom": 117, "counts_as_the_interface": false, "energy_eV": {"r2SCAN": 0.0, "HSE06": -0.01}}], "change_in_an_electrons_potential_energy": {"about": "In r²SCAN, with the dopant on that lowest site: the median over the other atoms in slices of 4 Å, against the deep atoms of GaAs.", "height_over_the_boundary_A": [-26, -22, -18, -14, -10, -6, -1, 2, 6, 10, 14, 18, 22, 26, 28], "eV": [0.09, 0.08, 0.06, 0.01, -0.09, -0.3, -0.32, -0.17, -0.05, 0.03, 0.07, 0.09, 0.09, 0.09, 0.09]}, "why_null": ["For r²SCAN's shift, HSE06's shift, the lower density's shift and a shift in sites: the doped cell has a partly filled band or bent bands, so that the shift depends on where it's read."], "structures": {"about": "Cartesian positions in Å, both relaxed in r²SCAN. The doped one has the lowest site at the interface, and began from PET-MAD's relaxed structure. Atoms count from 1.", "cell": [[8.0147, 0.0, 0.0], [0.0, 8.0147, 0.0], [0.0, 0.0, 56.7324]], "boundary_z": 27.62, "clean": ["Ga 0.001 0.000 0.704", "Ga 4.008 4.008 0.704", "Ga 4.007 0.001 0.701", "Ga 0.001 4.008 0.701", "As 2.005 0.001 2.119", "As 6.013 4.009 2.119", "As 6.011 -0.002 2.119", "As 2.004 4.005 2.119", "Ga 2.004 2.003 3.536", "Ga 6.013 6.011 3.536", "Ga 2.005 6.011 3.534", "Ga 6.011 2.003 3.533", "As 4.008 2.004 4.951", "As 0.002 6.010 4.951", "As 4.009 6.010 4.951", "As 0.000 2.002 4.951", "Ga 0.001 -0.001 6.368", "Ga 4.008 4.007 6.368", "Ga 4.008 0.000 6.367", "Ga 0.001 4.006 6.367", "As 2.005 0.000 7.784", "As 6.012 4.008 7.785", "As 6.012 0.000 7.784", "As 2.005 4.006 7.784", "Ga 2.004 2.003 9.201", "Ga 6.012 6.011 9.202", "Ga 2.005 6.011 9.200", "Ga 6.010 2.004 9.200", "As 4.008 2.005 10.618", "As 0.001 6.011 10.617", "As 4.008 6.012 10.618", "As -0.001 2.004 10.617", "Ga -0.001 0.000 12.034", "Ga 4.007 4.008 12.035", "Ga 4.006 0.001 12.034", "Ga 0.000 4.008 12.034", "As 2.003 0.002 13.451", "As 6.010 4.010 13.451", "As 6.010 0.003 13.450", "As 2.003 4.009 13.451", "Ga 2.001 2.006 14.867", "Ga 6.009 6.014 14.867", "Ga 2.002 6.013 14.868", "Ga 6.008 2.006 14.867", "As 4.005 2.007 16.284", "As -0.002 6.013 16.284", "As 4.006 6.014 16.284", "As -0.003 2.006 16.284", "Ga -0.002 0.002 17.700", "Ga 4.005 4.010 17.701", "Ga 4.004 0.003 17.701", "Ga -0.003 4.010 17.700", "As 2.000 0.003 19.118", "As 6.008 4.011 19.118", "As 6.008 0.004 19.117", "As 2.000 4.010 19.117", "Ga 2.001 2.007 20.535", "Ga 6.008 6.015 20.534", "Ga 2.001 6.014 20.534", "Ga 6.008 2.007 20.534", "As 4.004 2.006 21.951", "As -0.003 6.013 21.950", "As 4.004 6.014 21.951", "As -0.003 2.007 21.951", "Ga -0.002 0.002 23.366", "Ga 4.005 4.010 23.366", "Ga 4.005 0.002 23.368", "Ga -0.003 4.010 23.368", "As 2.000 0.000 24.783", "As 6.007 4.008 24.783", "As 6.011 0.001 24.783", "As 2.003 4.008 24.783", "Ga 2.004 2.004 26.198", "Ga 6.011 6.012 26.198", "Ga 2.004 6.011 26.201", "Ga 6.012 2.004 26.201", "As 4.006 2.003 27.619", "As -0.002 6.011 27.619", "As 4.009 6.009 27.619", "As 0.003 2.003 27.619", "Al 0.002 -0.001 29.036", "Al 4.009 4.006 29.037", "Ga 4.009 -0.001 29.037", "Ga 0.001 4.007 29.036", "As 2.002 -0.002 30.456", "As 6.010 4.006 30.456", "As 6.015 -0.003 30.457", "As 2.007 4.004 30.457", "Al 2.006 2.000 31.876", "Al 6.012 6.009 31.876", "Ga 2.005 6.008 31.878", "Ga 6.013 2.002 31.878", "As 4.007 2.003 33.297", "As -0.002 6.010 33.297", "As 4.012 6.006 33.297", "As 0.006 1.998 33.297", "Al 0.002 -0.003 34.717", "Al 4.009 4.004 34.717", "Ga 4.010 -0.003 34.718", "Ga 0.001 4.005 34.717", "As 2.003 -0.001 36.137", "As 6.010 4.007 36.137", "As 6.016 -0.005 36.137", "As 2.008 4.002 36.137", "Al 2.005 2.001 37.557", "Al 6.012 6.008 37.557", "Ga 2.005 6.008 37.557", "Ga 6.012 2.001 37.558", "As 4.006 2.004 38.977", "As -0.002 6.011 38.977", "As 4.011 6.006 38.978", "As 0.004 1.999 38.977", "Al 0.000 -0.002 40.397", "Al 4.007 4.005 40.398", "Ga 4.007 -0.002 40.398", "Ga 0.000 4.005 40.397", "As 2.001 0.001 41.818", "As 6.008 4.009 41.818", "As 6.013 -0.004 41.818", "As 2.006 4.003 41.817", "Al 2.002 2.002 43.238", "Al 6.010 6.010 43.238", "Ga 2.002 6.010 43.238", "Ga 6.010 2.003 43.238", "As 4.003 2.006 44.658", "As -0.004 6.013 44.658", "As 4.008 6.008 44.658", "As 0.001 2.001 44.658", "Al -0.003 0.000 46.078", "Al 4.004 4.007 46.078", "Ga 4.004 0.000 46.078", "Ga -0.003 4.007 46.078", "As 1.998 0.004 47.498", "As 6.005 4.011 47.498", "As 6.011 -0.001 47.498", "As 2.003 4.006 47.498", "Al 2.001 2.005 48.918", "Al 6.008 6.012 48.918", "Ga 2.001 6.012 48.918", "Ga 6.008 2.005 48.918", "As 4.002 2.008 50.338", "As -0.005 6.015 50.338", "As 4.007 6.010 50.338", "As 0.000 2.002 50.338", "Al -0.002 0.001 51.759", "Al 4.005 4.009 51.759", "Ga 4.006 0.002 51.757", "Ga -0.002 4.008 51.757", "As 2.001 0.003 53.178", "As 6.008 4.012 53.178", "As 6.010 0.000 53.179", "As 2.003 4.006 53.179", "Al 2.003 2.005 54.598", "Al 6.010 6.013 54.598", "Ga 2.003 6.012 54.599", "Ga 6.010 2.006 54.599", "As 4.005 2.007 56.016", "As -0.002 6.013 56.016", "As 4.008 6.010 56.016", "As 0.000 2.003 56.016"], "doped": ["Ga 0.001 0.006 0.693", "Ga 4.009 4.014 0.694", "Ga 4.009 0.006 0.691", "Ga 0.002 4.014 0.691", "As 2.006 0.008 2.106", "As 6.013 4.015 2.107", "As 6.012 0.004 2.106", "As 2.005 4.012 2.106", "Ga 2.005 2.009 3.518", "Ga 6.012 6.017 3.518", "Ga 2.005 6.017 3.515", "Ga 6.012 2.009 3.516", "As 4.009 2.009 4.931", "As 0.002 6.017 4.931", "As 4.008 6.017 4.931", "As 0.001 2.009 4.931", "Ga 0.001 0.006 6.343", "Ga 4.008 4.013 6.341", "Ga 4.008 0.006 6.342", "Ga 0.001 4.013 6.341", "As 2.004 0.006 7.758", "As 6.012 4.013 7.755", "As 6.012 0.005 7.757", "As 2.004 4.013 7.756", "Ga 2.004 2.010 9.168", "Ga 6.012 6.016 9.166", "Ga 2.004 6.016 9.168", "Ga 6.012 2.010 9.166", "As 4.009 2.010 10.582", "As 0.000 6.015 10.582", "As 4.009 6.015 10.582", "As 0.000 2.010 10.582", "Ga -0.001 0.005 11.990", "Ga 4.009 4.013 11.995", "Ga 4.010 0.005 11.990", "Ga 0.000 4.013 11.995", "As 2.005 0.005 13.401", "As 6.012 4.013 13.414", "As 6.012 0.005 13.407", "As 2.004 4.012 13.409", "Ga 2.005 2.005 14.814", "Ga 6.012 6.019 14.822", "Ga 2.005 6.020 14.814", "Ga 6.012 2.006 14.821", "As 4.005 2.004 16.235", "As 0.005 6.021 16.235", "As 4.004 6.020 16.235", "As 0.004 2.003 16.235", "Ga 0.002 0.005 17.654", "Ga 4.001 4.012 17.633", "Ga 4.009 0.005 17.651", "Ga 0.009 4.012 17.631", "As 2.006 0.004 19.078", "As 6.013 4.013 19.031", "As 6.013 0.004 19.073", "As 2.005 4.011 19.064", "Ga 2.007 2.011 20.484", "Ga 6.014 5.996 20.460", "Ga 2.007 6.011 20.482", "Ga 6.014 2.028 20.457", "As 4.021 2.042 21.896", "As -0.007 5.983 21.897", "As 4.021 5.980 21.897", "As -0.008 2.039 21.897", "Ga -0.164 0.004 23.208", "Ga 4.027 4.011 23.364", "Ga 4.182 0.004 23.207", "Ga -0.008 4.011 23.364", "Te 2.008 0.006 24.787", "As 6.015 4.012 24.792", "As 6.019 0.005 24.804", "As 2.011 4.012 24.779", "Ga 2.009 2.178 26.378", "Ga 6.018 6.003 26.225", "Ga 2.010 5.849 26.379", "Ga 6.017 2.022 26.226", "As 4.043 2.021 27.688", "As -0.029 6.007 27.690", "As 4.049 6.009 27.689", "As -0.025 2.023 27.690", "Al 0.004 0.008 29.100", "Al 4.025 4.015 29.122", "Ga 4.020 0.008 29.110", "Ga -0.017 4.016 29.135", "As 2.005 0.009 30.509", "As 6.004 4.017 30.553", "As 6.025 0.011 30.522", "As 2.012 4.018 30.515", "Al 2.008 2.014 31.937", "Al 6.014 6.029 31.955", "Ga 2.007 6.021 31.947", "Ga 6.014 2.007 31.965", "As 4.001 2.013 33.359", "As 0.003 6.027 33.359", "As 4.011 6.025 33.359", "As 0.013 2.010 33.358", "Al 0.005 0.011 34.780", "Al 4.009 4.019 34.773", "Ga 4.006 0.011 34.786", "Ga 0.008 4.018 34.778", "As 2.001 0.013 36.198", "As 6.011 4.020 36.187", "As 6.017 0.009 36.191", "As 2.012 4.016 36.193", "Al 2.007 2.016 37.611", "Al 6.015 6.021 37.607", "Ga 2.007 6.020 37.614", "Ga 6.015 2.016 37.609", "As 4.009 2.017 39.024", "As -0.001 6.023 39.024", "As 4.015 6.019 39.024", "As 0.005 2.013 39.025", "Al 0.003 0.010 40.439", "Al 4.011 4.018 40.441", "Ga 4.012 0.010 40.441", "Ga 0.003 4.018 40.443", "As 2.005 0.012 41.855", "As 6.011 4.019 41.857", "As 6.018 0.007 41.856", "As 2.010 4.015 41.856", "Al 2.008 2.013 43.271", "Al 6.015 6.021 43.272", "Ga 2.008 6.021 43.272", "Ga 6.015 2.013 43.273", "As 4.008 2.015 44.688", "As 0.002 6.023 44.688", "As 4.014 6.018 44.688", "As 0.007 2.010 44.688", "Al 0.004 0.009 46.103", "Al 4.011 4.016 46.103", "Ga 4.011 0.009 46.103", "Ga 0.004 4.017 46.103", "As 2.005 0.011 47.519", "As 6.012 4.018 47.519", "As 6.017 0.006 47.519", "As 2.010 4.014 47.519", "Al 2.007 2.012 48.934", "Al 6.015 6.019 48.934", "Ga 2.007 6.020 48.934", "Ga 6.015 2.012 48.934", "As 4.009 2.015 50.351", "As 0.001 6.022 50.351", "As 4.013 6.016 50.351", "As 0.006 2.009 50.351", "Al 0.003 0.008 51.767", "Al 4.010 4.015 51.767", "Ga 4.010 0.008 51.764", "Ga 0.003 4.015 51.764", "As 2.006 0.009 53.182", "As 6.013 4.017 53.182", "As 6.015 0.005 53.182", "As 2.007 4.012 53.182", "Al 2.006 2.011 54.597", "Al 6.013 6.018 54.597", "Ga 2.006 6.018 54.597", "Ga 6.013 2.011 54.597", "As 4.009 2.012 56.011", "As 0.001 6.019 56.011", "As 4.010 6.016 56.011", "As 0.003 2.008 56.011"]}, "run_times": ["r²SCAN relaxation in our DFT code, 19 runs (160 atoms): 239 to 1,172 s each on 16 vCPUs (AMD EPYC, Intel Xeon).", "search of the dopant's sites with the learned potential PET-MAD (160 atoms): 113 s on 16 vCPUs (Intel Xeon).", "r²SCAN single point in our DFT code, 13 runs (160 atoms): 227 to 458 s each on 32 vCPUs (AMD EPYC).", "HSE06 single point in our DFT code, 10 runs (160 atoms): 174 to 246 s each on 32 vCPUs (AMD EPYC).", "r²SCAN single point in our DFT code, 10 runs (160 atoms): 95 to 140 s each on 16 vCPUs (AMD EPYC).", "r²SCAN relaxation in our DFT code, 4 runs (320 atoms): 195 to 441 s each on 32 vCPUs (AMD EPYC).", "r²SCAN single point in our DFT code, 4 runs (320 atoms): 318 to 1,066 s each on 60 vCPUs (AMD EPYC, Intel Xeon).", "r²SCAN band edges of a bulk crystal in our DFT code, 4 runs (2 to 8 atoms): 2 to 16 s each on 16 vCPUs (AMD EPYC).", "HSE06 band edges of a bulk crystal in our DFT code, 2 runs (2 to 8 atoms): 8 to 33 s each on 16 vCPUs (AMD EPYC)."]}